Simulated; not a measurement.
{"formula": "CrNiAs2", "space_group": "Pnnm", "property": "relaxed structure and formation energy", "method": {"name": "r²SCAN", "program": "dft", "known_error": "On magnetic metals in our tests, it missed measured formation enthalpies by 0.08 eV per atom and volumes by 2% on average. Its competing phases and elements may have used any of our builds. Put on one zero, their energies agreed within 0.13 meV per atom in nine of ten, but about one magnetic run in fifty ended in another state."}, "notes": ["A learned potential took the relaxation's first steps, and DFT finished it. No distortion of lower symmetry was looked for, except any that an order of spins or orbitals brings, so the crystal may be unstable against one.", "The hull is built from a list of measured and predicted phases of these elements, in the same method. Most of those were relaxed by a learned potential and then loosely by DFT, which in a few left the potential's cell as it was.", "In our tests the cohesive energies of 22 transition metals missed by 0.4 eV per atom on average, and a compound carries its elements' errors in proportion.", "The states at the Fermi level are averaged over about 0.1 eV.", "The crystal's relaxation began in space group Pmn2_1 with 8 atoms in the primitive cell, and ended within 0.03 Å of the higher symmetry of space group Pnnm.", "r²SCAN puts the magnetic metals Cr, Fe and Co too low in energy beside many of their compounds, so one that has been made can seem unstable, most of all where that element is among its competing phases. In our tests, the formation energies of CoSb, Co₂P, Zr₂Co, HfCo₂, FeGe, FeSi and Cr₃Si lay about 0.1 to 0.2 eV per atom above measured ones, but those of Pt's alloys with Cr or Fe (CrPt₃, FePt, FePt₃ and Fe₃Pt) lay about as far below.", "r²SCAN can give a metal moments that are too large, or that the real one lacks, and can choose the wrong order."], "caution": "Some of these results are doubtful; see the notes after them.", "values": {"formation_energy_eV_per_atom": -0.295, "energy_above_hull_meV_per_atom": 57, "cohesive_energy_eV_per_atom": 3.77, "band_gap_eV": 0.0, "states_at_fermi_level_per_eV_per_atom": 0.47, "unenhanced_sommerfeld_coefficient_mJ_per_K2_per_mol_of_atoms": 1.1, "density_g_per_cm3": 6.98, "volume_Å3_per_atom": 15.49, "magnetic_order": "antiferromagnetic", "kind_of_order_is_decided_in_this_method": true, "net_moment_μB_per_formula_unit": 0.0, "dimensions_of_bonding": 3, "is_polar": false, "nearest_neighbours_Å": {"Ni–As": 2.42, "Cr–As": 2.49}, "neighbours": {"Cr": "6 As (2 at 2.49 and 4 at 2.54 Å) and 2 Ni at 2.65 Å [CrAs₆ octahedron, angles 86 to 94°]", "Ni": "6 As (4 at 2.42 and 2 at 2.61 Å) and 2 Cr at 2.65 Å [NiAs₆ octahedron, angles 82 to 98°]", "As": "3 Ni (2 at 2.42 and 1 at 2.61 Å) and 3 Cr (1 at 2.49 and 2 at 2.54 Å)"}, "shortest_distances_of_other_pairs_Å": {"Cr–Cr": 3.66, "Ni–Ni": 3.66}, "lowest_mixture_of_other_formulas": [{"formula": "CrAs", "space_group": "P6_3/mmc", "share_of_atoms": 0.5, "formation_energy_eV_per_atom": -0.404, "structure_is_from": "the Materials Project"}, {"formula": "Ni11As8", "space_group": "P4_12_12", "share_of_atoms": 0.339, "formation_energy_eV_per_atom": -0.309, "structure_is_from": "the Materials Project"}, {"formula": "NiAs2", "space_group": "Pnnm", "share_of_atoms": 0.161, "formation_energy_eV_per_atom": -0.28, "structure_is_from": "the Materials Project"}], "energy_above_that_mixture_meV_per_atom": 57}, "structure": {"cell": {"a": 5.305, "b": 6.39, "c": 3.655}, "sites": [["Cr", "2a", 0, 0, 0], ["Ni", "2d", 0, 0.5, 0.5], ["As", "4g", 0.2281, 0.3402, 0]], "relaxed_in": "r²SCAN", "before_relaxation": {"source": "a calculated one from the Open Quantum Materials Database", "space_group": "Pmn2_1", "cell": {"a": 3.537, "b": 5.466, "c": 6.081}, "sites": [["Cr", "2a", 0, 0.2434, 0], ["Ni", "2a", 0, 0.7437, 0.1055], ["As", "2a", 0, 0.0536, 0.3849], ["As", "2a", 0, 0.5431, 0.7149]]}}, "notes_on_the_results": {"notes": ["Through its 6 As, Cr shares faces with 2 Ni, edges with 2 Cr and 4 Ni, and corners with 8 Cr (Cr–As–Cr 129°) and 4 Ni. Through its 6 As, Ni shares faces with 2 Cr, edges with 4 Cr and 2 Ni, and corners with 4 Cr and 8 Ni (Ni–As–Ni 129°).", "The formation energy is relative to antiferromagnetic bcc Cr, ferromagnetic fcc Ni and black As (not its usual form).", "Another structure of this formula, one from OQMD in space group Pmn2_1, lies 1 meV per atom above the crystal, which counts as a tie, and has nearly the same volume.", "In its magnetic order, a distortion shifts atoms by up to 0.09 Å, which is averaged out in the structure that is given."]}, "run_times": {"relaxation_and_ground_state": ["The learned potential PET-OMat, first guess at the structure, which DFT may not use (8 atoms): 12 s on 4 vCPUs (Intel Xeon).", "r²SCAN single point, 19 runs: from 9 s (8 atoms, 360 k-points, light settings) to 7.6 min (32 atoms, 96 k-points, spin-polarised, light settings) on 4 vCPUs, summing to 24 min.", "r²SCAN single point, 3 runs (spin-polarised): from 45 s (16 atoms, 384 k-points) to 74 s (32 atoms, 128 k-points, light settings) on 16 vCPUs, summing to 3.1 min.", "r²SCAN single point (32 atoms, 126 k-points, spin-polarised, light settings): 5 s on one H100 GPU.", "r²SCAN relaxation, 3 runs (spin-polarised): from 31 s (8 atoms, 700 k-points, 5 steps) to 3.0 min (32 atoms, 90 k-points, 7 steps) on 16 vCPUs (AMD EPYC), summing to 4.2 min.", "r²SCAN relaxation, 5 runs (spin-polarised): from 52 s (8 atoms, 280 k-points, 4 steps) to 2.4 min (8 atoms, 768 k-points, 5 steps) on 4 vCPUs, summing to 8.4 min.", "r²SCAN relaxation (8 atoms, 700 k-points, spin-polarised, 6 steps): 5 s on one H100 GPU.", "r²SCAN single point (8 atoms, 360 k-points, spin-polarised, light settings): 2.9 min on 4 vCPUs (Intel Xeon Platinum 8488C).", "r²SCAN single point with band energies (32 atoms, 192 k-points, bands at 154 k-points, spin-polarised): 11 s on one H100 GPU.", "Together these used 4.3 vCPU-hours and 21 s of an H100."]}}